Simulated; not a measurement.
{"material": "amorphous SiO₂/largely crystalline HfO₂ with an oxide layer of Sr, at 3.6×10¹⁴ cations/cm²", "family": "thinner and thicker dipole layers between amorphous silica and largely crystalline hafnia", "design": {"dopant": "Sr", "codopant": null, "share": 50, "cations": 4}, "added_cations_1e14_per_cm2": {"Sr": 3.63}, "method": "Learned potentials made this structure. NEP89 quenched the two films, and PET-MAD relaxed them, and then, with every mass set to 25 u, melted the middle of the stack at 5000 K, held it at 3200 K for 4.5 ps, cooled it to 1400 K in 9 ps and then to 100 K, and relaxed it. r²SCAN at 500 eV (PAW, Γ point, dipole correction) then relaxed it for up to 12 steps, towards 0.12 eV/Å. Atoms tagged 0 stayed where the potentials put them, and those tagged 2 moved as one body. The undoped stacks' and crystalline oxides' values were calculated beforehand in the DFT code, with the same PAW files. A threshold shift is the vacuum step of a blank, which is the same stack with a layer of HfO₂, less this stack's. The blank's layer has as many cations as this one. What HSE06 adds to the blank is taken from a blank with eight. No cell was tested for whether bonds still join the silica to the hafnia.", "check_against_measurements": "At this dose the method failed its check. With La, Al and Y, mean shifts from the blank were 0.165 V off, where predicting no shift gives 0.166, though the three came out in the measured order. From the stack with no layer, which wasn't the check's zero, they were 0.05 V off. The measured values were interpolated or scaled from other doses, and the other elements and quantities are unchecked at this one. Measured with Sr alone, in other stacks: the most negative of five caps of unknown dose (Kirsch et al., Applied Physics Letters, 2008), whose shifts were 0.25 to 0.6 V in size (Sivasubramani et al., VLSI Symposium 2007).", "limits": "There is no silicon channel, gate metal or fixed charge, and the layer was put at the interface by hand. The potentials have no explicit long-range electrostatics. PET-MAD's energies favour large dipoles more than r²SCAN's do, so it probably exaggerates differences between layers. The slab's free faces can set its gap. The melt's height is fixed by an assumed volume for each oxide, which the added thickness mostly repeats.", "note": "This is one small glass. Its step scatters from glass to glass by 0.6 to 1.2 V, depending on the layer, so only the mean of many is a prediction. A state's shares are as the DFT code divides it among the atoms, and another division would give other shares.", "zero_of_the_shifts": "The blank only adds HfO₂ to HfO₂, which should shift nothing, yet its vacuum step lies 0.21 ± 0.05 V from that of the stack with no layer, for an unknown cause. So the zero of these shifts is unsure by about that much, and those from the blank were mostly more negative than the measured ones.", "threshold_shift_of_all_cells_V": {"mean": -0.639, "standard_error": 0.076, "cells": 128, "mean_from_the_stack_with_no_layer": -0.425}, "r2SCAN": {"vacuum_step_hafnia_less_silica_eV": -1.099, "slab_gap_eV": 4.248, "highest_filled_state_shares": {"O": 0.94, "Si": 0.04, "Hf": 0.0, "Sr": 0.01}, "lowest_empty_state_shares": {"O": 0.46, "Si": 0.01, "Hf": 0.5, "Sr": 0.02}, "threshold_shift_V": 0.113, "largest_force_left_eV_per_angstrom": 0.104, "dopants": {"Sr": {"effective_coordination_number": 3.96, "oxygen_bond_angstrom": 2.477, "share_of_its_oxygens_on_Si": 0.82, "share_of_its_oxygens_on_Hf": 0.45}}, "Si_O_Si_bridges": 43, "oxygens_on_one_Si": 10, "O_O_bonds": 0}, "structure_from_the_learned_potentials": {"cell_angstrom": [10.5, 10.5, 28.0], "elements": "O O Si O O O O O O Si Si O Si Si Si O O O Si O O O Si O O O Si Si O O Si O O O Si O Si O O Si O O O O O Si O Si O Si Si O O Si Si Si O O O O O Si O O O O Si Si O O O O Hf Hf O Hf O O Hf O Hf O O Hf Hf O Hf O Hf O O O O O O Hf O O O O O Hf O Hf O O Hf Hf O O Hf O O O O O O O O O Hf O O O O Hf O O Hf Hf Hf O O Hf O Hf Hf O O O O O Hf O O O O Sr Sr Sr O Sr", "tags": "10000100011111010100010000011110100100011101110110011100100100010010101011121212111122212122221111112211112121212221212212112212111122222222112211111111", "positions_angstrom": [[5.274, 4.347, 10.219], [2.27, 1.735, 8.434], [4.449, 5.534, 6.236], [8.019, 7.15, 5.244], [8.524, 3.012, 6.468], [0.234, 4.85, 10.608], [5.318, 6.712, 5.495], [0.569, 9.319, 8.684], [6.514, 10.289, 7.734], [3.094, 0.82, 9.532], [2.968, 7.204, 11.842], [5.79, 8.516, 9.724], [1.507, 0.992, 14.538], [2.899, 1.86, 12.205], [6.81, 8.898, 8.551], [7.864, 3.209, 13.36], [5.598, 1.404, 5.871], [8.331, 9.049, 9.177], [6.651, 0.181, 6.136], [6.735, 7.722, 7.441], [9.37, 0.597, 7.887], [6.694, 1.99, 11.333], [8.494, 4.187, 7.581], [1.124, 5.967, 8.359], [9.398, 8.479, 6.935], [2.342, 7.92, 7.213], [1.857, 1.486, 6.846], [9.538, 3.784, 10.243], [4.638, 1.08, 10.018], [2.062, 7.291, 13.14], [4.778, 5.87, 15.42], [7.057, 4.287, 8.281], [3.921, 5.869, 11.825], [2.818, 5.676, 6.142], [5.484, 4.293, 8.626], [1.512, 10.011, 13.915], [4.62, 2.615, 6.369], [8.17, 0.663, 5.699], [8.886, 5.684, 7.165], [5.71, 8.495, 11.358], [2.918, 1.087, 15.372], [6.589, 7.449, 12.113], [1.88, 10.378, 6.614], [4.06, 8.42, 11.761], [9.444, 2.372, 11.099], [1.456, 5.625, 9.86], [4.791, 5.529, 7.831], [3.846, 4.534, 10.939], [6.098, 10.022, 11.792], [1.972, 9.331, 7.847], [1.638, 6.504, 6.893], [8.116, 4.299, 10.924], [0.089, 1.38, 15.21], [7.999, 2.846, 11.848], [9.27, 1.555, 6.564], [6.573, 7.714, 5.822], [1.914, 7.003, 10.594], [0.367, 1.914, 6.287], [4.869, 4.063, 5.636], [3.434, 3.346, 11.899], [4.868, 2.918, 7.97], [9.285, 6.987, 6.282], [3.149, 9.836, 8.839], [4.735, 5.42, 17.034], [9.59, 3.572, 8.609], [6.321, 9.27, 5.349], [5.468, 0.954, 11.429], [9.541, 9.507, 8.191], [2.271, 1.061, 10.929], [3.066, 2.214, 6.049], [2.719, 4.626, 9.802], [0.346, 6.641, 5.891], [4.876, 4.183, 18.612], [8.422, 4.49, 18.684], [6.757, 8.486, 18.85], [3.14, 0.708, 21.219], [4.872, 2.729, 17.085], [8.39, 9.8, 20.74], [4.886, 9.452, 18.672], [6.638, 7.395, 22.754], [10.343, 1.52, 17.197], [8.394, 5.655, 17.095], [10.196, 5.647, 19.058], [6.488, 1.504, 17.424], [10.139, 5.956, 21.23], [3.136, 4.582, 22.704], [8.393, 3.291, 22.327], [4.899, 7.976, 17.276], [4.891, 8.543, 22.324], [6.571, 0.483, 19.093], [1.391, 7.072, 20.938], [4.888, 1.826, 20.934], [4.89, 7.074, 20.936], [3.138, 9.832, 22.687], [10.112, 0.435, 19.059], [8.465, 9.582, 18.559], [3.475, 6.882, 15.435], [8.35, 0.72, 17.075], [1.772, 2.095, 13.324], [8.404, 8.236, 16.913], [10.138, 7.394, 22.753], [3.14, 5.955, 21.23], [1.409, 0.265, 17.265], [1.376, 4.228, 18.576], [4.979, 0.181, 17.022], [9.902, 3.175, 18.335], [6.639, 5.958, 21.227], [3.153, 1.595, 17.356], [10.144, 2.141, 22.747], [1.441, 8.083, 17.085], [8.39, 8.546, 22.325], [4.552, 4.75, 14.349], [8.395, 4.55, 20.747], [1.394, 1.826, 20.928], [1.385, 9.797, 20.74], [6.841, 3.184, 18.515], [6.642, 9.838, 22.696], [3.112, 8.387, 18.991], [4.895, 9.798, 20.741], [10.144, 4.584, 22.705], [1.345, 9.417, 18.689], [3.14, 2.138, 22.754], [6.59, 5.72, 19.029], [1.468, 5.533, 17.073], [4.885, 4.548, 20.748], [4.889, 3.291, 22.329], [3.246, 0.417, 19.063], [6.64, 4.584, 22.698], [3.078, 6.951, 17.518], [6.79, 7.04, 17.33], [10.169, 6.907, 17.082], [3.157, 5.634, 19.096], [8.388, 7.075, 20.936], [10.142, 0.706, 21.221], [6.64, 2.144, 22.75], [1.39, 8.541, 22.325], [6.64, 0.709, 21.222], [3.142, 7.392, 22.756], [10.139, 9.836, 22.695], [8.391, 1.826, 20.934], [10.084, 8.382, 18.765], [1.499, 2.819, 17.061], [1.392, 3.29, 22.326], [1.39, 4.546, 20.745], [6.227, 6.618, 15.341], [10.348, 6.691, 15.159], [3.149, 3.14, 18.877], [10.463, 8.348, 13.575], [1.838, 5.18, 14.546], [6.708, 5.345, 13.151], [4.304, 1.097, 12.619], [3.738, 9.283, 14.488]]}, "structure_after_r2SCAN": {"cell_angstrom": [10.5, 10.5, 28.0], "elements": "O O Si O O O O O O Si Si O Si Si Si O O O Si O O O Si O O O Si Si O O Si O O O Si O Si O O Si O O O O O Si O Si O Si Si O O Si Si Si O O O O O Si O O O O Si Si O O O O Hf Hf O Hf O O Hf O Hf O O Hf Hf O Hf O Hf O O O O O O Hf O O O O O Hf O Hf O O Hf Hf O O Hf O O O O O O O O O Hf O O O O Hf O O Hf Hf Hf O O Hf O Hf Hf O O O O O Hf O O O O Sr Sr Sr O Sr", "tags": "10000100011111010100010000011110100100011101110110011100100100010010101011121212111122212122221111112211112121212221212212112212111122222222112211111111", "positions_angstrom": [[5.258, 4.328, 10.217], [2.27, 1.735, 8.434], [4.449, 5.534, 6.236], [8.019, 7.15, 5.244], [8.524, 3.012, 6.468], [0.221, 4.888, 10.6], [5.318, 6.712, 5.495], [0.569, 9.319, 8.684], [6.514, 10.289, 7.734], [3.104, 0.821, 9.539], [3.013, 7.184, 11.912], [5.804, 8.458, 9.715], [1.791, 0.959, 14.781], [2.979, 1.82, 12.252], [6.81, 8.898, 8.551], [7.919, 3.248, 13.327], [5.598, 1.404, 5.871], [8.33, 9.056, 9.178], [6.651, 0.181, 6.136], [6.735, 7.722, 7.441], [9.37, 0.597, 7.887], [6.747, 1.99, 11.303], [8.494, 4.187, 7.581], [1.124, 5.967, 8.359], [9.398, 8.479, 6.935], [2.342, 7.92, 7.213], [1.857, 1.486, 6.846], [9.552, 3.805, 10.235], [4.658, 1.085, 9.993], [2.217, 7.271, 13.281], [5.089, 5.789, 15.684], [7.057, 4.287, 8.281], [3.949, 5.835, 11.87], [2.818, 5.676, 6.142], [5.484, 4.293, 8.626], [1.732, 9.948, 14.226], [4.62, 2.615, 6.369], [8.17, 0.663, 5.699], [8.886, 5.684, 7.165], [5.714, 8.48, 11.35], [3.217, 1.071, 15.587], [6.561, 7.457, 12.173], [1.88, 10.378, 6.614], [4.074, 8.412, 11.738], [9.489, 2.406, 11.105], [1.461, 5.643, 9.875], [4.791, 5.529, 7.831], [3.842, 4.513, 10.961], [6.164, 10.012, 11.7], [1.972, 9.331, 7.847], [1.638, 6.504, 6.893], [8.122, 4.307, 10.889], [0.414, 1.397, 15.51], [8.032, 2.866, 11.823], [9.27, 1.555, 6.564], [6.573, 7.714, 5.822], [1.922, 6.979, 10.686], [0.367, 1.914, 6.287], [4.869, 4.063, 5.636], [3.437, 3.334, 11.931], [4.868, 2.918, 7.97], [9.285, 6.987, 6.282], [3.149, 9.836, 8.839], [5.024, 5.293, 17.275], [9.59, 3.572, 8.609], [6.321, 9.27, 5.349], [5.527, 0.949, 11.382], [9.541, 9.507, 8.191], [2.317, 1.067, 10.958], [3.066, 2.214, 6.049], [2.713, 4.627, 9.828], [0.346, 6.641, 5.891], [5.252, 4.088, 18.889], [8.796, 4.403, 18.983], [7.14, 8.382, 19.127], [3.528, 0.596, 21.518], [5.256, 2.634, 17.377], [8.778, 9.687, 21.04], [5.259, 9.349, 18.969], [7.027, 7.282, 23.053], [10.718, 1.445, 17.504], [8.782, 5.575, 17.388], [10.572, 5.559, 19.363], [6.865, 1.399, 17.728], [10.528, 5.843, 21.53], [3.524, 4.469, 23.003], [8.781, 3.179, 22.626], [5.275, 7.862, 17.579], [5.279, 8.43, 22.624], [6.947, 0.381, 19.392], [1.779, 6.959, 21.237], [5.277, 1.714, 21.233], [5.278, 6.962, 21.235], [3.526, 9.72, 22.986], [10.507, 0.338, 19.353], [8.839, 9.49, 18.85], [3.806, 6.838, 15.709], [8.723, 0.623, 17.381], [1.956, 1.971, 13.471], [8.772, 8.163, 17.191], [10.526, 7.282, 23.052], [3.528, 5.842, 21.53], [1.786, 0.178, 17.528], [1.758, 4.144, 18.872], [5.335, 0.088, 17.324], [10.271, 3.1, 18.627], [7.027, 5.846, 21.527], [3.53, 1.509, 17.623], [10.532, 2.029, 23.046], [1.83, 8.008, 17.394], [8.778, 8.433, 22.624], [4.774, 4.737, 14.555], [8.783, 4.438, 21.047], [1.782, 1.713, 21.228], [1.774, 9.685, 21.039], [7.231, 3.087, 18.796], [7.03, 9.725, 22.996], [3.494, 8.287, 19.3], [5.284, 9.686, 21.04], [10.533, 4.471, 23.004], [1.735, 9.346, 18.978], [3.528, 2.026, 23.053], [6.952, 5.625, 19.294], [1.83, 5.451, 17.363], [5.274, 4.435, 21.047], [5.278, 3.178, 22.628], [3.613, 0.32, 19.348], [7.029, 4.472, 22.998], [3.45, 6.864, 17.826], [7.174, 6.952, 17.595], [10.545, 6.837, 17.403], [3.535, 5.532, 19.391], [8.777, 6.962, 21.235], [10.53, 0.594, 21.52], [7.028, 2.032, 23.049], [1.778, 8.429, 22.624], [7.028, 0.596, 21.521], [3.531, 7.279, 23.056], [10.528, 9.723, 22.995], [8.78, 1.713, 21.233], [10.462, 8.298, 19.048], [1.872, 2.726, 17.386], [1.781, 3.178, 22.626], [1.778, 4.434, 21.044], [6.558, 6.49, 15.596], [10.719, 6.679, 15.471], [3.538, 3.038, 19.156], [10.62, 8.342, 13.888], [2.128, 5.207, 14.811], [6.726, 5.337, 13.179], [4.408, 1.096, 12.595], [3.891, 9.144, 14.731]]}, "run_times": ["melt and quench of 2 cells with the learned potential PET-MAD, 64 runs (152 atoms): 2,214 to 6,472 s each on 4 vCPUs (AMD EPYC, Intel Xeon).", "r²SCAN relaxation, 128 runs (152 atoms): 79 to 532 s each on 16 vCPUs (AMD EPYC, Intel Xeon).", "HSE06 single point, 4 runs (152 atoms): 392 to 471 s each on 16 vCPUs (AMD EPYC)."]}